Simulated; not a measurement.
{"formula": "SrCuInS3", "space_group": "P2_1/m", "property": "Seebeck coefficient against doping and temperature", "of": {"carriers": "electrons"}, "method": {"name": "Boltzmann equation at a constant relaxation time, on HSE06's bands with spin–orbit coupling, as our own script fitted them to its levels and r²SCAN's", "program": "The DFT code and BoltzTraP2 26.3.1", "known_error": "In our tests on 16 doped crystals with gaps under 1 eV in r²SCAN, it missed 66 measured coefficients by 20 μV/K in the median, and nine in ten by under 70. Our checks add no k-points between the lines that a note describes, so a value can occasionally be off by several times what they show, above all where many bands cross near an edge, as in a supercell."}, "notes": ["Each mass is that of one parabolic band with as many electrons and the same conductivity or Seebeck coefficient.", "The values without an axis are for grains of all orientations side by side. In so low a symmetry the axes are the conductivity's principal ones, which are found anew at each doping and temperature.", "While one sign of carrier conducts, the coefficient depends on how the relaxation time changes with energy, and not on its length. The second set of values has scattering in proportion to the density of states, which in doped crystals missed measurements by more, nearly always falling short, and sometimes had the wrong sign.", "Doping only moves the Fermi level in the static crystal's bands, which is crude at 10²¹ per cm³. Phonon drag and polarons are left out, and whether the crystal can be so doped or so heated isn't calculated.", "The remaining notes are on the crystal's structure and ground state.", "r²SCAN puts Cu's and Ag's filled d levels too high, so such a compound's gap is typically 0.6 to 1.1 eV too narrow, and can close."], "values": {"net_doping_per_cm3": [1e+18, 1e+19, 1e+20, 1e+21], "seebeck_coefficient_microvolt_per_K": {"300 K": [-320, -144, -55, -47], "600 K": [-430, -243, -119, -84], "900 K": [-531, -340, -188, -112]}, "seebeck_coefficient_with_scattering_by_density_of_states_microvolt_per_K": {"300 K": [-266, -98, 30, 23], "600 K": [-355, -166, -6, 38], "900 K": [-424, -230, -55, 42]}, "seebeck_coefficient_by_axis_microvolt_per_K": {"best conducting": {"300 K": [-322, -146, -71, -50], "600 K": [-450, -264, -146, -89], "900 K": [-563, -371, -218, -118]}, "second": {"300 K": [-325, -151, -55, -27], "600 K": [-431, -243, -109, -53], "900 K": [-520, -327, -167, -80]}, "third": {"300 K": [-311, -132, -7, -98], "600 K": [-396, -205, -59, -145], "900 K": [-483, -290, -143, -162]}}, "conductivity_over_relaxation_time_1e18_per_ohm_m_s": {"300 K": [0.1, 0.98, 6.9, 27], "600 K": [0.086, 0.82, 5.8, 26], "900 K": [0.06, 0.58, 4.6, 24]}, "conductivity_over_relaxation_time_by_axis_1e18_per_ohm_m_s": {"best conducting": {"300 K": [0.11, 1.1, 9.3, 52], "600 K": [0.1, 0.98, 8.2, 48], "900 K": [0.08, 0.78, 6.8, 43]}, "second": {"300 K": [0.11, 1.1, 8.2, 22], "600 K": [0.097, 0.93, 6.6, 21], "900 K": [0.067, 0.64, 4.9, 19]}, "third": {"300 K": [0.085, 0.77, 3.2, 6.2], "600 K": [0.061, 0.56, 2.6, 7.5], "900 K": [0.035, 0.33, 2.0, 8.2]}}, "undoped_seebeck_coefficient_microvolt_per_K": {"900 K": -488}, "undoped_seebeck_coefficient_with_scattering_by_density_of_states_microvolt_per_K": {"900 K": -872}, "undoped_seebeck_coefficient_by_axis_microvolt_per_K": {"best conducting": {"900 K": -114}, "second": {"900 K": -1003}, "third": {"900 K": -968}}, "undoped_conductivity_over_relaxation_time_1e18_per_ohm_m_s": {"900 K": 0.00024}, "undoped_conductivity_over_relaxation_time_by_axis_1e18_per_ohm_m_s": {"best conducting": {"900 K": 0.00042}, "second": {"900 K": 0.0002}, "third": {"900 K": 0.00011}}, "undoped_carriers_of_each_sign_per_cm3": {"900 K": 3000000000000000.0}, "fermi_level_above_the_conduction_band_bottom_eV": {"300 K": [-0.03, 0.05, 0.23, 0.44], "600 K": [-0.12, 0.01, 0.19, 0.42], "900 K": [-0.27, -0.08, 0.12, 0.38]}, "conductivity_mass_in_electron_masses": {"300 K": [0.27, 0.29, 0.41, 1.1], "600 K": [0.33, 0.34, 0.49, 1.1], "900 K": [0.47, 0.48, 0.62, 1.2]}, "seebeck_mass_in_electron_masses": {"300 K": [0.26, 0.27, 0.4, 1.6], "600 K": [0.31, 0.32, 0.48, 1.5], "900 K": [0.45, 0.46, 0.62, 1.4]}, "highest_power_factor_over_relaxation_time_1e10_W_per_m_K2_s": {"300 K": 5.9, "600 K": 18, "900 K": 30}, "doping_at_that_power_factor_per_cm3": {"300 K": 1e+21, "600 K": 1e+21, "900 K": 1e+21}, "seebeck_coefficient_at_that_power_factor_microvolt_per_K": {"300 K": -47, "600 K": -84, "900 K": -112}, "with_a_coefficient_of_at_least_100_microvolt_per_K": {"highest_power_factor_over_relaxation_time_1e10_W_per_m_K2_s": {"300 K": 2.1, "600 K": 10}, "doping_at_that_power_factor_per_cm3": {"300 K": 1e+19, "600 K": 2e+20}, "seebeck_coefficient_at_that_power_factor_microvolt_per_K": {"300 K": -127, "600 K": -100}}, "gap_of_these_bands_eV": 1.67}, "structure": {"cell": {"a": 8.117, "b": 3.914, "c": 8.478, "beta": 104.28}, "sites": [["Sr", "2e", 0.1881, 0.25, 0.2435], ["Cu", "2e", 0.0696, 0.25, 0.5795], ["In", "2e", 0.667, 0.25, 0.1561], ["S", "2e", 0.1117, 0.25, 0.8631], ["S", "2e", 0.56, 0.25, 0.8422], ["S", "2e", 0.7754, 0.25, 0.4702]], "relaxed_in": "r²SCAN", "starting_structure": "a calculated one from the Open Quantum Materials Database"}, "ground_state": {"method": "r²SCAN", "program": "dft", "energy_above_hull_meV_per_atom": 48, "magnetic_order": "none"}, "notes_on_the_results": {"notes": ["The bands are r²SCAN's, corrected by a fit to HSE06's own levels at 38 k-points. Near the edges the fit misses a point that is left out of it by about 8 meV, on average.", "The bands have a gap of 1.67 eV, against a gap of 0.98 eV in r²SCAN with spin–orbit coupling.", "Within 0.3 eV of their bottom, the conduction bands have minima at Γ (one valley) and at the zone-boundary point k = (0, 0, 0.5) (one valley, 0.25 eV higher). Here k is in the reciprocal axes of the conventional cell. Valleys with a barrier of under 15 meV between them count as one. Where two bands cross, the interpolation can make the crossing look like a valley.", "The sums count the calculated bands' states within 1.2 eV of the band edges, with BoltzTraP2's limit on the Fermi function's argument (fd._FD_XMAX) set to 60. For the second set, our script finds the mean squared velocity at each energy in bins of 0.005 meV, on up to eight randomly shifted k-meshes.", "BoltzTraP2 interpolated the bands from 483 k-points that symmetry leaves distinct, and misses further points near the edges by about 1 meV. The crystal's lattice planes lie up to 8.2 Å apart, so each k-point near a band edge was put on a line of 12 across the zone, at right angles to those planes. As a check, the sums were repeated with lines of half as many, and with a Fourier series that is smoother from one line to the next, each time with other random shifts. That changes the given tables of Seebeck coefficients and conductivities by 2% or less, with a coefficient's size taken as at least 86 μV/K and at most 500.", "The undoped values hang on the gap, and the coefficient above all on the assumption that electrons and holes have the same relaxation time. At 900 K they hold only for a perfect crystal, since a real one's defects can outnumber so few carriers. At 300 and 600 K so few carriers cross the gap that they aren't given.", "The highest power factor is sought among the dopings of 10¹⁷ to 10²¹ per cm³ that give the coefficient the carriers' own sign, and leave the Fermi level within 0.5 eV of the gap. At 300, 600 and 900 K it is still rising at one of those limits. At 300 and 600 K its coefficient is under 100 μV/K in size, so the carriers' own conduction of heat would leave a poor thermoelectric."]}, "run_times": {"this_property": ["r²SCAN+SOC single point with band energies, 5 runs (12 atoms, 72 k-points): from 20 s (bands at 8 k-points) to 42 s (bands at 39 k-points) on 16 vCPUs (Intel Xeon), summing to 3.0 min.", "Gaussian-process model of a hybrid's correction to the bands, 3 runs: 1 s each on 4 vCPUs (Intel Xeon), summing to 3 s.", "HSE06+SOC single point with band energies, 2 runs (12 atoms, 18 k-points, light settings): 95 s (bands at 18 k-points) and 2.6 min (bands at 12 k-points) on 16 vCPUs.", "r²SCAN+SOC single point with band energies, 3 runs (12 atoms, 72 k-points, bands at 92 k-points): 35 to 44 s each on 16 vCPUs (Intel Xeon), summing to 2.0 min.", "BoltzTraP2, band interpolation and Boltzmann transport, 3 runs (12 atoms, 7 bands): from 11 s (483 irreducible k-points) to 12 s (365 irreducible k-points) on 4 vCPUs (Intel Xeon), summing to 34 s.", "BoltzTraP2, band interpolation and search for valleys (12 atoms, 7 bands, 213 irreducible k-points): 3 s on 4 vCPUs (Intel Xeon).", "Together these used 2.5 vCPU-hours."]}}